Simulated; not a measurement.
{"formula": "Ta4NbW3", "space_group": "Pmmm", "property": "orbital make-up of the electronic states", "method": {"name": "r²SCAN, with Löwdin's projections of the states", "program": "our DFT code", "known_error": "In our tests on 61 crystals, our DFT code and VASP agreed within 0.05 eV on a centre and 1 point on a share nine times in ten, but another choice of orbitals often changes a share by 10 to 60% of itself, and typically moves a centre by 0.1 eV, or by 0.3 for an early metal's d and 0.7 for a metal's p."}, "notes": ["Our DFT code projects the states on free atoms' orbitals, made orthogonal by Löwdin's method, and our own script averages over energy, so counts and shares are approximate.", "A shell's centre is the mean energy of the middle 80% of its filled states, over all its element's atoms, and its marks are the means around their 10% and 90% points. Its count includes its share of the bonds, so a formally empty shell has one too.", "Energies are from the Fermi level, and states are counted down to −17 eV. A shell may have gaps between its marks, so its centre is a mean and needn't be a level. Weight in a distant band can pull a mark far out, and the centre too.", "Densities of states are of both spins, and are converged to about 5%, except beside narrow peaks and in dips. Those at the Fermi level are averaged over about 0.1 eV, so beside a steep edge they take in its tail.", "The rest of the states lies in shells that aren't named, such as most elements' outer s, or in no orbital, as between the atoms. Most metals' empty p shells aren't projected on, so their neighbours' counts and shares take in part of that weight.", "These states are calculated without spin–orbit coupling, which would split Ta 5d and W 5d."], "structure": {"cell": {"a": 3.239, "b": 4.586, "c": 9.196}, "sites": [["Ta", "1a", 0, 0, 0], ["Ta", "1c", 0, 0, 0.5], ["Ta", "2r", 0, 0.5, 0.2561], ["Nb", "1f", 0.5, 0.5, 0], ["W", "1h", 0.5, 0.5, 0.5], ["W", "2s", 0.5, 0, 0.2505]], "relaxed_in": "r²SCAN", "starting_structure": "a calculated one from the Alexandria database"}, "values": {"filled_shells": {"Ta 5d": {"electrons_per_atom": 4.0, "centre_eV": -2.01, "lower_mark_eV": -4.1, "upper_mark_eV": -0.5}, "Nb 4d": {"electrons_per_atom": 4.3, "centre_eV": -1.8, "lower_mark_eV": -3.9, "upper_mark_eV": -0.3}, "W 5d": {"electrons_per_atom": 5.0, "centre_eV": -2.01, "lower_mark_eV": -4.1, "upper_mark_eV": -0.5}}, "states_at_the_fermi_level_per_eV_per_atom": 0.89, "mean_states_per_eV_per_atom_in_ranges_from_the_fermi_level": {"−1.5 to 0 eV": 1.3, "−0.3 to 0 eV": 1.01, "0 to 0.3 eV": 0.76, "0 to 1.5 eV": 0.45}, "shares_at_the_fermi_level_percent": {"Ta 5d": 37, "W 5d": 32, "Nb 4d": 17, "the rest": 14}, "states_at_the_fermi_level_per_eV_per_atom_of_its_element": {"Ta 5d": 0.65, "Nb 4d": 1.2, "W 5d": 0.77}}, "ground_state": {"method": "r²SCAN", "program": "our DFT code", "energy_above_hull_meV_per_atom": 15, "magnetic_order": "none"}, "notes_on_the_results": {"notes": ["Within 1.5 eV of the Fermi level the density of states, per eV and atom and averaged over about 0.1 eV, is highest (1.66) at −0.75 eV. It stays above half of that from −2.23 to +0.08 eV, which reaches beyond those 1.5 eV. Within 1.5 eV of the Fermi level it is lowest (0.32) at +0.95 eV."]}, "run_times": {"this_property": ["Our DFT code, r²SCAN single point with density of states (8 atoms, 352 k-points, 1,960-point k-mesh for the density of states): 20 s on 16 vCPUs (AMD EPYC)."]}}